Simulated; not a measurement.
{"formula": "Ba4AsOTe", "space_group": "Cmcm", "property": "orbital make-up of the electronic states", "method": {"name": "r²SCAN+rVV10, with Löwdin's projections of the states", "program": "our DFT code", "known_error": "In our tests on 61 crystals, our DFT code and VASP agreed within 0.05 eV on a centre and 1 point on a share nine times in ten, but another choice of orbitals often changes a share by 10 to 60% of itself, and typically moves a centre by 0.1 eV, or by 0.3 for an early metal's d and 0.7 for a metal's p."}, "notes": ["Our DFT code projects the states on free atoms' orbitals, made orthogonal by Löwdin's method, and our own script averages over energy, so counts and shares are approximate.", "A shell's centre is the mean energy of the middle 80% of its filled states, over all its element's atoms, and its marks are the means around their 10% and 90% points. Its count includes its share of the bonds, so a formally empty shell has one too.", "What a shell has below the lowest energy that is counted, as in the 2s bands of N, O and F, is left out, so its count can be short.", "Energies are from the Fermi level, and states are counted down to −12 eV, or −17 for Ba 5p, As 4s and Te 5s. A shell may have gaps between its marks, so its centre is a mean and needn't be a level. Weight in a distant band can pull a mark far out, and the centre too.", "Densities of states are of both spins, and are converged to about 5%, except beside narrow peaks and in dips. Those at the Fermi level are averaged over about 0.1 eV, so beside a steep edge they take in its tail.", "The rest of the states lies in shells that aren't named, such as most elements' outer s, or in no orbital, as between the atoms. Most metals' empty p shells aren't projected on, so their neighbours' counts and shares take in part of that weight.", "The empty d shell of Ba is projected on for the shares, and not for the counts.", "The d shell of Ba is wide enough to take in part of the neighbours' states, so its weight at the Fermi level can be too high.", "These states are calculated without spin–orbit coupling, which would split Ba 5p and Te 5p."], "structure": {"cell": {"a": 7.256, "b": 18.063, "c": 7.249}, "sites": [["Ba", "4c", 0, 0.0591, 0.25], ["Ba", "4c", 0, 0.4164, 0.25], ["Ba", "8d", 0.25, 0.25, 0], ["As", "4c", 0, 0.8817, 0.25], ["O", "4c", 0, 0.273, 0.25], ["Te", "4c", 0, 0.611, 0.25]], "relaxed_in": "r²SCAN+rVV10", "starting_structure": "a calculated one from the Alexandria database"}, "values": {"filled_shells": {"Ba 5p": {"electrons_per_atom": 5.9, "centre_eV": -14.88, "lower_mark_eV": -15.4, "upper_mark_eV": -14.0}, "As 4s": {"electrons_per_atom": 1.8, "centre_eV": -10.49, "lower_mark_eV": -10.9, "upper_mark_eV": -10.4}, "As 4p": {"electrons_per_atom": 4.8, "centre_eV": -2.54, "lower_mark_eV": -2.9, "upper_mark_eV": -2.1}, "O 2p": {"electrons_per_atom": 5.3, "centre_eV": -4.41, "lower_mark_eV": -5.1, "upper_mark_eV": -3.6}, "Te 5s": {"electrons_per_atom": 1.8, "centre_eV": -12.29, "lower_mark_eV": -13.5, "upper_mark_eV": -12.2}, "Te 5p": {"electrons_per_atom": 5.2, "centre_eV": -4.06, "lower_mark_eV": -4.6, "upper_mark_eV": -3.6}}, "states_at_the_fermi_level_per_eV_per_atom": 0.58, "mean_states_per_eV_per_atom_in_ranges_from_the_fermi_level": {"−1.5 to 0 eV": 0.095, "−0.3 to 0 eV": 0.34, "0 to 0.3 eV": 1.02, "0 to 1.5 eV": 0.95}, "shares_at_the_fermi_level_percent": {"Ba 5d": 86, "As 4p": 3, "O 2p": 2, "Te 5p": 1, "the rest": 8}, "states_at_the_fermi_level_per_eV_per_atom_of_its_element": {"Ba 5d": 0.88, "As 4s": 0.011, "As 4p": 0.11, "O 2p": 0.062, "Te 5s": 0.012, "Te 5p": 0.052}}, "ground_state": {"method": "r²SCAN+rVV10", "program": "our DFT code", "energy_above_hull_meV_per_atom": 81, "magnetic_order": "none"}, "notes_on_the_results": {"notes": ["Within 1.5 eV of the Fermi level the density of states, per eV and atom and averaged over about 0.1 eV, is highest (1.16) at +0.25 eV. Unaveraged, it is under 0.002, as in a gap or a very light band, from about −1.83 to −0.88 eV."]}, "run_times": {"this_property": ["Our DFT code, r²SCAN+rVV10 single point with density of states, 2 runs (14 atoms, 180 k-points, 900-point k-mesh for the density of states): 41 to 50 s each on 16 vCPUs (AMD EPYC).", "Of these, the runs added for the analysis of the shells (methods run: r²SCAN+rVV10) used 13 vCPU-minutes.", "Of these, the runs added for the analysis of the Fermi level (methods run: r²SCAN+rVV10) used 11 vCPU-minutes.", "A calculation may also rest on runs that weren't added for it."]}}